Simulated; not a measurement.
{"formula": "TiMnFe2", "space_group": "P4/mmm", "property": "Bader charges", "method": {"name": "r²SCAN, with Bader's analysis of the density", "program": "our DFT code", "known_error": "In our tests on over 100 crystals, our DFT code's and VASP's mean charges of an element differed by 0.01 e in the median, and by about 0.3 e at most, in perchlorates, where our DFT code's match a calculation with all the electrons."}, "notes": ["A Bader charge is not an oxidation state: in a salt it's usually smaller, and in an alloy it also counts how the atoms share the space.", "Our own script averages the atoms' charges, and gives any maximum of the density on a bond between two like atoms of a non-metal or metalloid to those atoms.", "Electrons between the atoms, as in an electride, count as an atom's unless the density has a maximum there.", "The remaining notes are on the crystal's structure and ground state.", "r²SCAN puts the magnetic metals Cr, Fe and Co too low in energy beside many of their compounds, so one that has been made can seem unstable, most of all where that element is among its competing phases.", "r²SCAN can give a metal moments that are too large, or that the real one lacks, and can choose the wrong order."], "values": {"mean_charges_e": {"Ti": 1.2, "Mn": 0.04, "Fe": -0.62}, "mean_basin_volumes_Å3": {"Ti": 10.1, "Mn": 13.0, "Fe": 14.8}}, "structure": {"cell": {"a": 3.98, "c": 3.33}, "sites": [["Ti", "1a", 0, 0, 0], ["Mn", "1c", 0.5, 0.5, 0], ["Fe", "2e", 0, 0.5, 0.5]], "relaxed_in": "r²SCAN", "starting_structure": "a calculated one from the Alexandria database"}, "ground_state": {"method": "r²SCAN", "program": "our DFT code", "energy_above_hull_meV_per_atom": 124, "magnetic_order": "ferrimagnetic"}, "run_times": {"this_property": ["Our DFT code, r²SCAN single point with Bader charges (4 atoms, 3,920 k-points, spin-polarised): 43 s on 4 vCPUs (AMD EPYC)."]}}